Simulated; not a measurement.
{"formula": "MgTiO3", "space_group": "R3c", "property": "point defect", "of": {"defect": "interstitial Ti"}, "method": {"name": "DD-RSH-CAM supercell at one k-point, with the atoms held where r²SCAN left them after a search in PBEsol, and corrected for its size", "program": "Our DFT code for the hybrid's energies, with VASP 6.6.1 for the search and the defect's orbitals, our DFT code for the band gap and the permittivities, and pydefect 0.10.1 for the correction", "known_error": "This sort of defect wasn't checked systematically, but donors' levels deeper than 0.1 eV were 0.4 eV from measured ones on average, and anion vacancies' 0.2 eV. Those checks against measurement, and any on this hybrid's levels in the notes, took its energies from VASP, and weren't repeated with our DFT code's, which are used here."}, "notes": ["Charges from +4 to +2 were calculated, in a supercell of 80 atoms whose images lie 10.1 Å apart. There, at one mean-value k-point, away from Γ, VASP relaxed 16 defect structures with PBEsol, and then, with r²SCAN, the best at each charge that the defect held. A relaxation stops, often at its first step in the second functional, once it is predicted to gain under 4 meV more in the first or 8 meV in the second, and that gain is counted. One that runs out of steps may have up to 50 meV left. The size correction (after Kumagai and Oba) uses a static permittivity of 17 to 24 by axis.", "Each charge's spin was chosen in PBEsol, at a k-point that splits degenerate levels, so a higher one may be the true one. Only its likeliest places were calculated, so a lower one may have been missed. Only the nearest neighbours are listed, so longer bonds may be left out.", "The remaining notes are on the crystal's structure and ground state.", "In a wide-gap oxide of Ti, V, Nb, Ta, Mo or W, the gap in r²SCAN is typically 0 to 15% below the measured edge of absorption, by our tests."], "caution": "Some of these results are doubtful; see the notes after them.", "structure": {"cell": {"a": 5.069, "c": 13.74}, "sites": [["Mg", "6a", 0, 0, 0], ["Ti", "6a", 0, 0, 0.2141], ["O", "18b", 0.0426, 0.3465, 0.2735]], "relaxed_in": "r²SCAN", "starting_structure": "a calculated one from the Materials Cloud three-dimensional crystals database, as copied in the data set Massive Atomic Diversity"}, "values": {"host_band_gap_eV": 6.45, "stable_charges": null, "transition_levels": [{"charges": "+4/+3", "above_valence_band_eV": 4.09, "below_conduction_band_eV": 2.37}, {"charges": "+3/+2", "above_valence_band_eV": 4.53, "below_conduction_band_eV": 1.93}, {"charges": "+2/+1", "above_valence_band_eV": null, "below_conduction_band_eV": null}, {"charges": "+1/0", "above_valence_band_eV": null, "below_conduction_band_eV": null}]}, "ground_state": {"method": "r²SCAN", "program": "our DFT code", "energy_above_hull_meV_per_atom": 21, "magnetic_order": "none"}, "notes_on_the_results": {"notes": ["VASP then ran DD-RSH-CAM on four of the defect's structures and on the perfect cell, with the atoms held. Those are the states that were stable in r²SCAN or might become so, and the hybrid hasn't tested any other charge. The valence-band top is the perfect cell's highest level, moved by r²SCAN's step from its k-point to the true top, and the gap of 6.5 eV is DD-RSH-CAM's by our DFT code. DD-RSH-CAM's share of exact exchange falls from 100% at short range to 21% at long range, which is the inverse of the crystal's electronic permittivity, and is half way between at 0.3 Å. Where a band edge is made of d levels whose shell isn't full, DD-RSH-CAM's gap can be far too wide: by 1 to 3 eV in the monoxides from MnO to NiO (Liu et al., 2020, J. Phys.: Condens. Matter 32, 015502). In our tests it is 0.7 eV too wide in TiO₂, whose shell is empty, and in LiCoO₂, whose cobalt has no moment, it is 6.5 eV where HSE06 gives 4.2. Our DFT code then ran each of VASP's DD-RSH-CAM supercells again, with its own PAW files, starting from VASP's spins, and sought no other spin. The hybrid's energies and forces, the potentials for its size corrections and the perfect cell's levels are all our DFT code's. VASP's runs give only the shapes and heights of the defect's orbitals, which decide whether a state counts, and the atoms' shares of the spin.", "As the Fermi level rises through the gap, the defect's charge seems to go from +4 to +3, then +2, then +1, then 0. (+4/+3) lies 4.09 eV above the valence-band top and 2.37 eV below the conduction-band bottom. (+3/+2) lies 4.53 eV above the valence-band top and 1.93 eV below the conduction-band bottom. (+2/+1) isn't settled: at a charge of +1, its electron might trap itself in so polar a crystal, and no distortion that would trap it was calculated. (+1/0) isn't settled: at a charge of +1, its electron might trap itself in so polar a crystal, and no distortion that would trap it was calculated. It isn't known whether the defect can turn negative.", "At a charge of +4, it has 6 O at 1.88 to 2.17 Å, and one Mg atom has moved 2.9 Å away from it. At a charge of +3, with one unpaired electron and 95% of the atoms' spin on two Ti, it has 6 O at 1.95 to 2.03 Å. At a charge of +2, it has 6 O at 1.97 to 2.08 Å and 1 Ti at 2.28 Å.", "At a charge of +4, DD-RSH-CAM leaves a force of 0.9 eV/Å, net of any in the perfect cell, on an atom, so that state might gain up to some tenths of an eV by relaxing.", "Where this defect's charge is +4, an atom has left its site, or a carrier lies some way off, so the defect has no clear centre. The size correction's point charge is then put at whichever of several places, among the defect's parts, makes the correction largest. One point charge describes so extended a defect only roughly, so that energy and its levels are less sure.", "Where Ti has a partly filled d or f shell, its levels are less sure, since its structures and spins are r²SCAN's, and a hybrid too can misplace such a shell. At charges of +4 and +2, four of the structures began with this Ti exchanged with a nearby Mg. Low-lying results were relaxed at neighbouring charges too. The promising ones were relaxed with r²SCAN too, and were to count only where they lay over 0.05 eV below the best other structure. In VASP's runs with r²SCAN, those led to a lower structure than the rest of the search did, by 0.48 eV at +4. At +4 the hybrid was run both on the best of those structures and on the best other one, and took the lower by its own energies. At +4 this Ti has taken the place of one Mg, and lies 0.06 Å from that site. So the defect is there really Ti on Mg's site, with an interstitial Mg 2.99 Å away. At +4 that Mg has 6 O at 1.99 to 2.04 Å and 1 Mg at 2.34 Å. No barrier between the forms was calculated, so a higher one may persist, with other levels. Not every stable charge has that form, and a level between two forms holds only in equilibrium, since the atoms have to change places. Once this Ti has the site of one Mg, and that atom lies about 3.2 Å away or more, the two are taken as separate defects, and aren't counted here. Those may together cost less.", "The remaining notes are on the crystal's structure and ground state.", "The crystal lies 21 meV per atom above another structure of this formula, a measured one (COD 9003758) in space group R-3."]}, "run_times": {"this_property": ["Our DFT code, r²SCAN DFPT permittivity and Born charges with their ground state (10 atoms, 108 k-points, further k-points of its own for the field's response): 13 s on 4 vCPUs (AMD EPYC).", "Our DFT code, RPA@r²SCAN dielectric matrix at one q-point with its ground state (10 atoms, 9 k-points, 915 empty bands, 150 eV screening cutoff): 11 s on 16 vCPUs (AMD EPYC).", "Our DFT code, DD-RSH-CAM single point (10 atoms, 4×4×4 k-mesh): 14 s on 16 vCPUs (AMD EPYC).", "Our DFT code, DD-RSH-CAM's screened stand-in single point with band energies (10 atoms, 4×4×4 k-mesh, bands at 4 k-points): 26 s on 16 vCPUs (AMD EPYC).", "Our DFT code, r²SCAN single point (10 atoms, 108 k-points): 6 s on 4 vCPUs (AMD EPYC).", "Our DFT code, HSE06 single point with band energies (10 atoms, 4×4×4 k-mesh, bands at 4 k-points): 18 s on 16 vCPUs (AMD EPYC).", "Our DFT code, r²SCAN single point with band energies (10 atoms, 6×6×6 k-mesh, bands at 4 k-points): 10 s on 4 vCPUs (AMD EPYC).", "Our DFT code, r²SCAN DFPT Γ-point phonons, permittivity and Born charges with their ground state (10 atoms, 108 k-points, further k-points of its own for the field's response): 14 s on 16 vCPUs (AMD EPYC).", "pydefect, finite-size charge corrections, 28 runs: 1 to 4 s each on 4 vCPUs, summing to 80 s.", "Our DFT code, DD-RSH-CAM single point of a supercell, 5 runs (1 k-point): from 2.9 min (81 atoms) to 6.5 min (80 atoms) on 4 vCPUs (Intel Xeon), summing to 22 min.", "Its runs, timed or not, include those on the perfect crystal, and the semilocal search for the defect's structures."]}}